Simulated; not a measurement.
{"formula": "LaRhZnGe2", "space_group": "I-4m2", "property": "relaxed structure and formation energy", "method": {"name": "r²SCAN", "program": "dft", "known_error": "On alloys and other crystals with few anions or none in our tests, it missed measured formation enthalpies by 0.05 eV per atom and volumes by 1.5% on average. Its competing phases and elements may have used any of our builds. Put on one zero, their energies agreed within 0.13 meV per atom in nine of ten, but about one magnetic run in fifty ended in another state."}, "notes": ["A learned potential took the relaxation's first steps, and DFT finished it. No distortion of lower symmetry was looked for, except any that an order of spins or orbitals brings, so the crystal may be unstable against one.", "The hull is built from a list of measured and predicted phases of these elements, in the same method. Most of those were relaxed by a learned potential and then loosely by DFT, which in a few left the potential's cell as it was.", "In our tests the cohesive energies of 22 transition metals missed by 0.4 eV per atom on average, and a compound carries its elements' errors in proportion.", "The states at the Fermi level are averaged over about 0.1 eV.", "The formation energy is relative to double hcp La, fcc Rh, hcp Zn and diamond Ge.", "Our list of phases has no other structure of this formula, so none was compared."], "structure": {"cell": {"a": 4.21, "c": 10.697}, "sites": [["La", "2a", 0, 0, 0], ["Rh", "2c", 0, 0.5, 0.25], ["Zn", "2d", 0, 0.5, 0.75], ["Ge", "4e", 0, 0, 0.3787]], "relaxed_in": "r²SCAN", "before_relaxation": {"source": "a calculated one from the Alexandria database", "space_group": "I-4m2", "cell": {"a": 4.221, "c": 10.811}, "sites": [["La", "2a", 0, 0, 0], ["Rh", "2c", 0, 0.5, 0.25], ["Zn", "2d", 0, 0.5, 0.75], ["Ge", "4e", 0, 0, 0.3803]]}}, "values": {"formation_energy_eV_per_atom": -0.733, "energy_above_hull_meV_per_atom": 38, "cohesive_energy_eV_per_atom": 4.45, "band_gap_eV": 0.0, "states_at_fermi_level_per_eV_per_atom": 0.46, "unenhanced_sommerfeld_coefficient_mJ_per_K2_per_mol_of_atoms": 1.08, "density_g_per_cm3": 7.93, "volume_Å3_per_atom": 18.96, "magnetic_order": "none", "dimensions_of_bonding": 3, "is_polar": false, "nearest_neighbours_Å": {"Rh–Ge": 2.52, "Zn–Ge": 2.52, "La–Ge": 3.25}, "neighbours": {"La": "8 Ge at 3.25 Å, 4 Rh at 3.40 Å and 4 Zn at 3.40 Å", "Rh": "4 Ge at 2.52 Å, 4 Zn at 2.98 Å and 4 La at 3.40 Å", "Zn": "4 Ge at 2.52 Å, 4 Rh at 2.98 Å and 4 La at 3.40 Å", "Ge": "2 Rh at 2.52 Å, 2 Zn at 2.52 Å, 1 Ge at 2.59 Å and 4 La at 3.25 Å"}, "lowest_mixture_of_other_formulas": [{"formula": "LaRhGe2", "space_group": "Cmcm", "share_of_atoms": 0.444, "formation_energy_eV_per_atom": -0.931, "structure_is_from": "the Materials Project"}, {"formula": "La2Zn6Ge3", "space_group": "P-62m", "share_of_atoms": 0.244, "formation_energy_eV_per_atom": -0.513, "structure_is_from": "the Materials Project"}, {"formula": "La2Rh3Ge5", "space_group": "Ibam", "share_of_atoms": 0.222, "formation_energy_eV_per_atom": -0.888, "structure_is_from": "the Materials Project"}, {"formula": "RhZn3", "space_group": "I4/mmm", "share_of_atoms": 0.089, "formation_energy_eV_per_atom": -0.386, "structure_is_from": "Alexandria"}], "energy_above_that_mixture_meV_per_atom": 38}, "notes_on_the_results": {"notes": ["No lower state came from starting with parallel or opposed spins."]}, "run_times": {"relaxation_and_ground_state": ["The learned potential PET-MAD, first guess at the structure, which DFT may not use (5 atoms): 13 s on 4 vCPUs (AMD EPYC).", "r²SCAN single point, 10 runs: from 7 s (5 atoms, 400 k-points, light settings) to 18 s (10 atoms, 200 k-points, spin-polarised, light settings) on 4 vCPUs (AMD EPYC), summing to 1.9 min.", "r²SCAN single point (10 atoms, 288 k-points, spin-polarised, light settings): 12 s on 16 vCPUs (AMD EPYC).", "r²SCAN relaxation, 2 runs (5 atoms): 15 s (400 k-points, 5 steps) and 20 s (864 k-points, 4 steps) on 4 vCPUs (AMD EPYC).", "r²SCAN single point with band energies (5 atoms, 512 k-points, bands at 187 k-points): 19 s on 4 vCPUs (AMD EPYC).", "Together these used 15 vCPU-minutes."]}}